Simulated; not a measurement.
{"formula": "CaMg2Bi2", "space_group": "P-3m1", "property": "effective masses", "method": {"name": "HSE06 with spin–orbit coupling and without phonons, as the bare bands' conductivity masses, averaged over each edge's carriers at 300 K", "program": "dft"}, "notes": ["The remaining notes are on the crystal's structure and ground state.", "The ground state's two gaps alone don't show whether spin–orbit coupling has inverted the bands.", "Without spin–orbit coupling, the gap in r²SCAN+rVV10 of a compound of Pb, Bi or Po can be far wider than the real one, as it is in PbTe and Bi₂Te₃.", "With spin–orbit coupling a gap in r²SCAN+rVV10 is usually too narrow, unless the bands are inverted, so it needn't be nearer the real one than the gap without."], "caution": "Some of these results are doubtful; see the notes after them.", "values": {"electron_mass_mₑ": 0.25, "electron_mass_in_the_lightest_direction_mₑ": 0.2, "electron_mass_in_the_heaviest_direction_mₑ": 0.62, "electron_density_of_states_mass_mₑ": 0.45, "effective_density_of_conduction_states_at_300_K_per_cm3": 7.5e+18, "hole_mass_mₑ": 0.21, "hole_mass_in_the_lightest_direction_mₑ": 0.1, "hole_mass_in_the_heaviest_direction_mₑ": 0.43, "hole_density_of_states_mass_mₑ": 0.21, "effective_density_of_valence_states_at_300_K_per_cm3": 2.4e+18}, "measured": ["Measured: hole mass 0.46 m_e (single crystal, density-of-states mass from room-temperature Seebeck and Hall data)."], "structure": {"cell": {"a": 4.735, "c": 7.652}, "sites": [["Ca", "1a", 0, 0, 0], ["Mg", "2d", "1/3", "2/3", 0.3715], ["Bi", "2d", "1/3", "2/3", 0.7591]], "relaxed_in": "r²SCAN+rVV10", "starting_structure": "a measured one from the Crystallography Open Database"}, "ground_state": {"method": "r²SCAN+rVV10", "program": "dft", "energy_above_hull_meV_per_atom": 0, "magnetic_order": "none"}, "notes_on_the_results": {"notes": ["Electrons at 300 K, from the DFT code's levels in HSE06, with spin–orbit coupling. The sums are on a k-mesh of 281,600 points, which is filled where there are carriers. HSE06's levels were found at 1,541 distinct points, and give a gap of 0.51 eV. Of the electrons, 3% lie in one valley at Γ and 97% in three valleys at M, 0.03 eV further from the gap.", "Over all their valleys, the conductivity mass is 0.20 mₑ in the ab plane and 0.62 along c, with a harmonic mean of 0.25. The density-of-states mass is 0.45 mₑ, and so the complexity factor is 2.3, which is that mass over the conductivity mass's harmonic mean in all three directions, both unrounded, to the power 3/2. Among the calculated states within 0.1 eV of the edge and the valleys within 0.2 eV, the next band lies at least 0.20 eV higher at the same wavevector.", "HSE06 can misplace one valley against another by 0.1 eV. The assured values, the least that are left with any one moved that far, though none beyond 0.2 eV is moved towards the edge, are 0.062 mₑ for the density-of-states mass and 0.8 for the complexity factor. With such a move either way, of the farther valleys too, or with none, the conductivity mass is estimated at 0.073 to 0.21 mₑ in whichever direction is then lightest, and 0.075 to 1.05 in the heaviest.", "The least direct gap is only 0.51 eV. Light masses often go nearly as that gap, and then share HSE06's error in it. Their mean at 300 K can be well above the mass at the edge itself.", "Holes at 300 K, from the DFT code's levels in HSE06, with spin–orbit coupling. The sums are on a k-mesh of 57,024 points, which is filled where there are carriers. HSE06's levels were found at 38 distinct points, and give a gap of 0.51 eV. The holes lie in one valley at Γ.", "Over all their valleys, the conductivity mass is 0.43 mₑ in the ab plane and 0.10 along c, with a harmonic mean of 0.21. The density-of-states mass is 0.21 mₑ, and so the complexity factor is 1.0, which is that mass over the conductivity mass's harmonic mean in all three directions, both unrounded, to the power 3/2. Somewhere among the calculated states within 0.1 eV of the edge, the band meets the next.", "The sums are corrected by the error that their k-mesh leaves in r²SCAN, which changes the mean mass by 9%."], "on_the_method": {"known_error": "We have no test on so narrow a gap, and in our tests on 15 crystals without moments and with gaps over 1 eV, HSE06's electron masses were typically 10% from the measured ones, while holes' are less sure."}}, "run_times": {"this_property": ["HSE06 single point (5 atoms, 144 k-points): 30 s on 16 vCPUs (AMD EPYC).", "r²SCAN single point with band energies, 2 runs (5 atoms, 75 k-points, bands at 40 k-points): 6 to 7 s each on 4 vCPUs (AMD EPYC).", "r²SCAN+SOC single point with band energies, 14 runs (5 atoms, 75 k-points): from 20 s (bands at 7 k-points) to 74 s (bands at 40 k-points) on 4 vCPUs, summing to 9.0 min.", "r²SCAN+SOC single point with band energies, 29 runs (5 atoms, 75 k-points): from 10 s (bands at 56 k-points) to 36 s (bands at 103 k-points) on 16 vCPUs, summing to 8.7 min.", "HSE06+SOC single point with band energies, 55 runs (5 atoms, 75 k-points): from 56 s (bands at 2 k-points) to 28 min (bands at 29 k-points) on 16 vCPUs, summing to 7.4 h.", "Together these used 122 vCPU-hours."]}}